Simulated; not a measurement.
{"formula": "Nb3Ru2Ir", "space_group": "Cmmm", "property": "orbital make-up of the electronic states", "method": {"name": "r²SCAN, with Löwdin's projections of the states", "program": "our DFT code", "known_error": "In our tests on 61 crystals, our DFT code and VASP agreed within 0.05 eV on a centre and 1 point on a share nine times in ten, but another choice of orbitals often changes a share by 10 to 60% of itself, and typically moves a centre by 0.1 eV, or by 0.3 for an early metal's d and 0.7 for a metal's p."}, "notes": ["Our DFT code projects the states on free atoms' orbitals, made orthogonal by Löwdin's method, and our own script averages over energy, so counts and shares are approximate.", "A shell's centre is the mean energy of the middle 80% of its filled states, over all its element's atoms, and its marks are the means around their 10% and 90% points. Its count includes its share of the bonds, so a formally empty shell has one too.", "Energies are from the Fermi level, and states are counted down to −12 eV, or −17 for Nb 4d. A shell may have gaps between its marks, so its centre is a mean and needn't be a level. Weight in a distant band can pull a mark far out, and the centre too.", "Densities of states are of both spins, and are converged to about 5%, except beside narrow peaks and in dips. Those at the Fermi level are averaged over about 0.1 eV, so beside a steep edge they take in its tail.", "The rest of the states lies in shells that aren't named, such as most elements' outer s, or in no orbital, as between the atoms. Most metals' empty p shells aren't projected on, so their neighbours' counts and shares take in part of that weight.", "These states are calculated without spin–orbit coupling, which would split Ir 5d."], "structure": {"cell": {"a": 4.195, "b": 12.605, "c": 7.193}, "sites": [["Nb", "4k", 0, 0, 0.2468], ["Nb", "8n", 0, 0.3339, 0.2428], ["Ru", "2b", 0.5, 0, 0], ["Ru", "2c", 0.5, 0, 0.5], ["Ru", "4i", 0, 0.1664, 0], ["Ir", "4j", 0, 0.1688, 0.5]], "relaxed_in": "r²SCAN", "starting_structure": "a calculated one from the Alexandria database"}, "values": {"filled_shells": {"Nb 4d": {"electrons_per_atom": 4.1, "centre_eV": -2.92, "lower_mark_eV": -5.1, "upper_mark_eV": -0.4}, "Ru 4d": {"electrons_per_atom": 7.3, "centre_eV": -2.85, "lower_mark_eV": -4.7, "upper_mark_eV": -0.9}, "Ir 5d": {"electrons_per_atom": 7.9, "centre_eV": -3.47, "lower_mark_eV": -5.2, "upper_mark_eV": -1.2}}, "states_at_the_fermi_level_per_eV_per_atom": 1.12, "mean_states_per_eV_per_atom_in_ranges_from_the_fermi_level": {"−1.5 to 0 eV": 0.8, "−0.3 to 0 eV": 1.06, "0 to 0.3 eV": 1.03, "0 to 1.5 eV": 0.88}, "shares_at_the_fermi_level_percent": {"Nb 4d": 56, "Ru 4d": 26, "Ir 5d": 10, "the rest": 9}, "states_at_the_fermi_level_per_eV_per_atom_of_its_element": {"Nb 4d": 1.25, "Ru 4d": 0.87, "Ir 5d": 0.65}}, "ground_state": {"method": "r²SCAN", "program": "our DFT code", "energy_above_hull_meV_per_atom": 107, "magnetic_order": "none"}, "notes_on_the_results": {"notes": ["Within 1.5 eV of the Fermi level the density of states, per eV and atom and averaged over about 0.1 eV, is highest (1.12) at the Fermi level. Within 1.5 eV of the Fermi level it is lowest (0.65) at −0.95 eV."]}, "run_times": {"this_property": ["Our DFT code, r²SCAN single point with density of states (12 atoms, 405 k-points, 2,601-point k-mesh for the density of states): 75 s on 16 vCPUs (Intel Xeon)."]}}